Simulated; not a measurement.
{"material": "amorphous B₇₈H₁₂Si₁₀ at 1.685 g/cm³", "family": "covalent amorphous films", "design": {"base": "B", "second": "Si", "second_percent": 10, "third": "H", "third_percent": 12, "fourth": null, "fourth_percent": 0, "packing": 73}, "nominal_atomic_percent": {"B": 78.0, "H": 12.0, "Si": 10.0}, "method": "One cell of this glass, which learned potentials quenched from the melt and DFT then relaxed. One cell's values scatter about the glass's. Springs hindered gas molecules from forming while it was hot, and where there is Si they also hinder any O from bonding to C or H. The density is an input. So fast a quench leaves far more dangling bonds than a real film has, and the composition may really crystallise or unmix. VASP then calculated the cells in r²SCAN+rVV10 at one k-point, without spin. A cell counts as relaxed if no force is over 0.15 eV/Å. A learned potential proposes how the ions follow a strain or a field, and directions in which it slides are pinned. That can leave one cell's modulus a fifth too high. The moduli are Voigt's averages, an upper bound. Neighbours are counted within 0.4 Å of the sum of their covalent radii but not across four-membered rings, and their means are over the atoms other than hydrogen. The mean bond length averages each kind of bond's median, and leaves out bonds to hydrogen. The formation energy is from the elements' crystals and molecules, whose runs had their own cutoff and k-meshes, with no correction. The electrons' responses are plain r²SCAN's. The spectrum is of independent electrons on a finer mesh, with the empty bands raised by HSE06's shift. The index is at 633 nm, from ε∞ in a finite field, with that spectrum's dispersion. A defect's absorption can pull a cell's index below √ε∞.", "check_against_measurements": {"summary": "Against measurements on deposited films, at their measured densities, this method's mean error, and its root-mean-square error in a change, were: Young's modulus 15% high and 31% (9 cases, and 4 with no value); index 31% high and 76% (10 cases, and 7 with no value); dielectric constant κ 4% low and 23% (13 cases, and 1 with no value). Over amorphous materials of all sorts, they were 1% high and 2% for 50 bond lengths, and 1% high and 13% for 53 coordination numbers. The index did no better than predicting no change. No formation energy or thermal conductivity was compared.", "properties": {"Young's modulus": {"bar": "missed, with an error in a change of 31%, against a bar of 22% and 143% for predicting no change", "least_change_taken_as_resolved": "37%"}, "dielectric constant κ": {"bar": "missed, with an error in a change of 23%, against a bar of 15% and 40% for predicting no change", "least_change_taken_as_resolved": "27%"}, "mean bond length": {"bar": "missed, with an error in a change of 2.7% among films, against a bar of 2% and 22% for predicting no change", "least_change_taken_as_resolved": "4%"}, "mean coordination number": {"bar": "missed, with an error in a change of 13% (15% among films), against a bar of 10% and 69% for predicting no change", "least_change_taken_as_resolved": "17%"}}, "failed": {"refractive index": "an error in a change of 76%, against a bar of 3.5% and 18% for predicting no change"}}, "atoms_in_the_cell": {"B": 85, "H": 13, "Si": 11}, "density_g_per_cm3": 1.685, "mean_coordination": 5.604, "mean_bond_length_angstrom": 1.832, "formation_energy_ev_per_atom": 0.261, "pressure_gpa": -2.793, "failures": ["It gave no elastic constants. The learned potential, which proposes the ions' moves, kept sliding into other minima."], "structure_from_the_learned_potential": {"cubic_cell_side_angstrom": 10.694, "positions_angstrom": {"B": [[10.359, 2.282, 1.3], [6.534, 4.341, 1.002], [2.328, 0.482, 3.451], [2.435, 8.562, 3.049], [1.948, 7.263, 0.562], [4.045, 8.475, 5.789], [2.3, 6.204, 5.059], [10.568, 2.589, 2.929], [7.667, 0.108, 1.76], [8.372, 7.14, 0.202], [7.172, 3.176, 10.402], [2.281, 8.98, 6.091], [9.297, 0.035, 9.48], [7.995, 9.676, 8.918], [4.121, 8.567, 9.511], [2.725, 7.979, 4.693], [7.793, 0.731, 8.949], [0.019, 0.492, 8.535], [9.872, 9.57, 8.128], [3.038, 8.608, 0.206], [2.831, 0.791, 5.056], [5.557, 7.638, 9.371], [7.894, 0.628, 3.378], [8.168, 5.954, 9.564], [1.205, 8.746, 10.62], [3.171, 7.711, 1.721], [8.797, 2.554, 0.581], [0.413, 9.724, 1.332], [5.67, 9.024, 3.217], [9.272, 1.652, 8.743], [9.844, 6.534, 9.845], [7.514, 9.529, 3.041], [5.025, 10.667, 4.019], [4.406, 7.082, 6.768], [6.84, 1.659, 2.399], [1.639, 7.752, 7.365], [10.185, 1.655, 7.269], [1.671, 6.115, 6.71], [6.89, 8.583, 4.389], [3.953, 6.81, 5.083], [4.214, 6.69, 8.906], [5.972, 0.582, 1.253], [1.774, 10.606, 5.992], [9.52, 4.775, 9.701], [0.214, 0.092, 6.812], [7.447, 5.774, 0.703], [1.549, 7.262, 2.264], [10.085, 3.706, 0.351], [9.578, 5.116, 1.497], [0.042, 5.368, 0.134], [7.076, 10.482, 7.626], [0.665, 8.764, 2.826], [8.493, 6.496, 1.831], [9.529, 0.734, 5.948], [6.433, 9.582, 1.527], [3.285, 8.45, 7.415], [9.929, 6.804, 0.907], [8.08, 10.553, 6.15], [3.335, 9.519, 1.71], [3.379, 5.692, 6.331], [5.534, 5.76, 9.225], [9.211, 3.474, 1.997], [9.006, 3.077, 9.656], [9.636, 9.65, 6.216], [3.497, 9.834, 8.51], [5.367, 9.36, 5.128], [7.105, 10.442, 4.636], [5.128, 1.158, 2.814], [6.381, 1.272, 4.059], [8.17, 9.058, 7.242], [4.855, 10.194, 2.127], [3.752, 1.269, 3.863], [7.897, 4.704, 2.207], [1.692, 5.665, 0.185], [5.642, 6.642, 7.807], [6.701, 4.93, 10.046], [2.984, 6.744, 7.755], [1.756, 10.119, 2.397], [7.926, 4.234, 9.032], [0.345, 7.963, 1.27], [1.245, 7.526, 5.646], [7.491, 3.033, 1.628], [2.035, 10.114, 0.638], [8.205, 1.364, 7.212], [6.876, 9.369, 5.938]], "H": [[0.718, 3.314, 3.369], [4.317, 5.481, 9.56], [0.867, 5.29, 7.033], [7.561, 2.289, 6.834], [7.667, 4.159, 7.879], [0.013, 2.691, 6.985], [7.561, 4.884, 3.337], [1.313, 6.21, 2.765], [6.284, 2.058, 4.949], [3.806, 4.594, 6.502], [2.516, 4.822, 0.16], [1.972, 5.403, 4.257], [5.398, 4.366, 1.367]], "Si": [[10.349, 8.373, 4.676], [7.4, 7.267, 8.121], [6.194, 1.418, 10.06], [9.501, 0.284, 0.784], [1.82, 10.589, 9.428], [9.587, 1.351, 4.07], [4.426, 7.388, 3.216], [7.026, 8.584, 10.488], [0.257, 8.052, 8.837], [8.446, 7.695, 3.511], [5.153, 0.18, 8.371]]}}, "structure_relaxed_by_dft": {"cubic_cell_side_angstrom": 10.694, "positions_angstrom": {"B": [[10.633, 2.308, 1.299], [6.624, 4.266, 1.043], [1.562, 0.778, 3.415], [2.454, 8.628, 3.035], [1.95, 7.271, 0.545], [4.013, 8.503, 5.809], [2.282, 6.236, 5.064], [0.223, 2.439, 2.952], [7.676, 0.078, 1.797], [8.354, 7.093, 0.229], [7.008, 3.191, 10.348], [2.243, 9.012, 6.11], [9.257, 10.685, 9.489], [8.02, 9.595, 8.896], [4.025, 8.642, 9.34], [2.728, 8.03, 4.689], [7.717, 0.626, 8.954], [10.632, 0.5, 8.555], [9.832, 9.543, 8.124], [3.017, 8.66, 0.168], [2.465, 0.824, 4.815], [5.617, 7.98, 9.198], [7.95, 0.666, 3.391], [8.144, 5.936, 9.541], [1.202, 8.754, 10.583], [3.176, 7.746, 1.692], [9.072, 2.331, 0.657], [0.407, 9.702, 1.296], [5.627, 8.953, 3.189], [9.162, 1.621, 8.77], [9.825, 6.548, 9.866], [7.576, 9.51, 3.062], [5.054, 10.612, 3.929], [4.392, 7.106, 6.758], [6.872, 1.623, 2.4], [1.6, 7.731, 7.378], [10.112, 1.698, 7.332], [1.663, 6.11, 6.697], [6.843, 8.673, 4.44], [3.954, 6.822, 5.062], [4.194, 6.853, 8.955], [5.993, 0.578, 1.254], [1.668, 10.653, 5.994], [9.355, 4.747, 10.025], [0.188, 0.167, 6.853], [7.771, 5.534, 0.699], [1.566, 7.315, 2.266], [10.262, 3.574, 0.261], [9.512, 5.046, 1.317], [0.09, 5.337, 0.097], [7.032, 10.349, 7.578], [0.695, 8.81, 2.818], [8.528, 6.518, 1.879], [9.534, 0.815, 5.971], [6.45, 9.561, 1.553], [3.24, 8.42, 7.443], [9.939, 6.802, 0.935], [8.085, 10.626, 6.138], [3.334, 9.569, 1.693], [3.378, 5.716, 6.319], [5.509, 5.905, 9.38], [9.345, 3.339, 2.045], [8.908, 2.994, 9.781], [9.649, 9.698, 6.148], [3.301, 9.922, 8.384], [5.251, 9.279, 4.973], [7.223, 10.414, 4.614], [5.102, 1.167, 2.799], [6.375, 1.218, 4.065], [8.262, 8.991, 7.243], [4.868, 10.202, 2.084], [3.75, 1.18, 3.822], [8.046, 4.561, 2.246], [1.734, 5.691, 0.028], [5.618, 6.771, 7.871], [6.675, 4.957, 10.097], [2.981, 6.711, 7.751], [1.742, 10.202, 2.353], [7.875, 4.166, 9.086], [0.362, 7.957, 1.257], [1.222, 7.529, 5.657], [7.604, 2.921, 1.618], [2.025, 10.159, 0.603], [8.182, 1.35, 7.225], [6.994, 9.348, 5.96]], "H": [[0.936, 3.256, 3.47], [4.394, 6.044, 10.045], [0.864, 5.28, 7.009], [7.47, 2.232, 6.866], [7.727, 4.074, 7.909], [10.634, 2.746, 7.099], [7.751, 4.755, 3.385], [1.345, 6.279, 2.784], [6.28, 2.021, 4.942], [3.81, 4.613, 6.461], [2.569, 4.866, 10.488], [1.976, 5.445, 4.243], [5.536, 4.381, 1.523]], "Si": [[10.376, 8.405, 4.663], [7.455, 7.199, 8.015], [6.157, 1.349, 10.065], [9.482, 0.189, 0.78], [1.719, 10.661, 9.435], [9.634, 1.44, 4.079], [4.429, 7.324, 3.165], [7.014, 8.537, 10.539], [0.248, 8.048, 8.846], [8.454, 7.738, 3.527], [5.11, 10.684, 8.442]]}}, "run_times": ["melt and quenches on learned NEPs in LAMMPS, and an anneal on PET-MAD-S 1.6, 6 runs (109 atoms): 3,513 to 7,608 s each on 4 vCPUs (AMD EPYC, Intel Xeon).", "r²SCAN+rVV10 relaxation in VASP, 6 runs (109 atoms): 470 to 1,469 s each on 16 vCPUs (AMD EPYC, Intel Xeon).", "r²SCAN response to a field in VASP, 3 runs (109 atoms): 442 to 1,931 s each on 16 vCPUs (AMD EPYC, Intel Xeon).", "a step, with no result, 3 runs: 5,038 to 6,775 s each on 16 vCPUs (AMD EPYC).", "r²SCAN+rVV10 force constants in VASP, with no result, 2 runs: 291 to 373 s each on 16 vCPUs (AMD EPYC, Intel Xeon).", "r²SCAN+rVV10 elastic constants in VASP, 5 runs (109 atoms): 571 to 3,328 s each on 16 vCPUs (AMD EPYC, Intel Xeon).", "HSE06 levels in VASP, 4 runs (109 atoms): 58 to 74 s each on 16 vCPUs (AMD EPYC, Intel Xeon).", "r²SCAN optical spectrum in VASP, 4 runs (109 atoms): 151 to 259 s each on 16 vCPUs (AMD EPYC, Intel Xeon).", "r²SCAN+rVV10 force constants in VASP (109 atoms): 654 s on 16 vCPUs (AMD EPYC).", "r²SCAN response to a field in VASP, with no result: 130 s on 16 vCPUs (AMD EPYC).", "r²SCAN+rVV10 elastic constants in VASP, with no result: 446 s on 16 vCPUs (AMD EPYC)."]}